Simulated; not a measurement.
{"formula": "Sr8Pt2Au3", "space_group": "Cmmm", "property": "electric field gradients and quadrupole couplings", "method": {"name": "r²SCAN", "program": "dft", "known_error": "These runs use's own PAW data, which differ from the ground state's."}, "notes": ["The gradients are for atoms at rest. Vzz is the tensor's principal value of largest size. A coupling is the size of eQVzz/h, for the isotope's tabulated quadrupole moment Q (Stone, IAEA, INDC(NDS)-0833, 2021). A site's number counts its element's sites in the structure's order.", "Spin–orbit coupling is left out, which can move the gradients at and beside Pt and Au. In our tests it moved some heavy elements' by next to nothing, and Bi's in Bi₂Se₃ by over half.", "We haven't compared a gradient at Pt with measurement, so the known error doesn't cover it."], "caution": "Some of these results are doubtful; see the notes after them.", "values": {"sites": {"Sr1": {"Vzz_1e21_V_per_m2": -1.06, "asymmetry": 0.42, "isotope": "87Sr", "quadrupole_coupling_size_MHz": 7.79, "highest_NQR_line_MHz": 1.28}, "Sr2": {"Vzz_1e21_V_per_m2": -3.5, "asymmetry": 0.93, "isotope": "87Sr", "quadrupole_coupling_size_MHz": 25.8, "highest_NQR_line_MHz": 3.99}, "Sr3": {"Vzz_1e21_V_per_m2": -3.21, "asymmetry": 0.19, "isotope": "87Sr", "quadrupole_coupling_size_MHz": 23.7, "highest_NQR_line_MHz": 3.94}, "Pt": {"Vzz_1e21_V_per_m2": -2.78, "asymmetry": 0.72}, "Au1": {"Vzz_1e21_V_per_m2": 5.53, "asymmetry": 0.93, "Vzz_axis": "along b", "isotope": "197Au", "quadrupole_coupling_size_MHz": 73.1, "highest_NQR_line_MHz": 41.5}, "Au2": {"Vzz_1e21_V_per_m2": 4.79, "asymmetry": 0.83, "Vzz_axis": "along b", "isotope": "197Au", "quadrupole_coupling_size_MHz": 63.4, "highest_NQR_line_MHz": 35.1}}}, "structure": {"cell": {"a": 10.65, "b": 14.974, "c": 5.274}, "sites": [["Sr", "4i", 0, 0.1291, 0], ["Sr", "4i", 0, 0.3739, 0], ["Sr", "8q", 0.2486, 0.3723, 0.5], ["Pt", "4j", 0, 0.2485, 0.5], ["Au", "2c", 0.5, 0, 0.5], ["Au", "4g", 0.2452, 0, 0]], "relaxed_in": "r²SCAN", "starting_structure": "a calculated one from the Alexandria database"}, "ground_state": {"method": "r²SCAN", "program": "dft", "energy_above_hull_meV_per_atom": 53, "magnetic_order": "none"}, "notes_on_the_results": {"notes": ["At Au2, a coarser mesh of k-points changes the gradient by 10%.", "By Löwdin's projections in the DFT code, Au1's d orbitals hold 9.68 electrons, and dxy + dx²−y² − (dxz + dyz)/2 − dz² is 0.00, with z along the axis of Vzz; Au2's d orbitals hold 9.68 electrons, and dxy + dx²−y² − (dxz + dyz)/2 − dz² is +0.01, with z along the axis of Vzz. These counts move charge from anions to cations, so they compare only between sites with like neighbours, and to about 0.03 electron. A positive imbalance makes Vzz more positive, but uneven p orbitals, which aren't counted, often outweigh it.", "The gradient at Pt is what is left of large parts that cancel.", "The gradient at Au1 and Au2 is less sure than the known error says. Those of linear gold(I) were 11 to 38% too small, and those of square-planar gold(III) up to 1.9 mm/s off, most of all where the measured one is near zero.", "At Sr1, Sr2, Sr3 and Pt, a coarser mesh of k-points may change the gradient by up to a quarter, or by 0.04 × 10²¹ V/m² where it is small.", "Where the asymmetry is near 1, Vzz's sign and axis say little."]}, "run_times": {"this_property": ["r²SCAN single point with electric field gradients (13 atoms, 432 k-points): 91 s on 4 vCPUs (Intel Xeon).", "r²SCAN single point with electric field gradients on a coarser k-mesh as a check (13 atoms, 240 k-points): 2.2 min on 4 vCPUs (Intel Xeon).", "r²SCAN single point (13 atoms, 240 k-points): 23 s on 16 vCPUs (Intel Xeon).", "Together these used 21 vCPU-minutes."]}}